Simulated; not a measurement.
{"formula": "LuAl", "space_group": "Pbcm", "property": "orbital make-up of the electronic states", "method": {"name": "r²SCAN, with Löwdin's projections of the states", "program": "our DFT code", "known_error": "In our tests on 61 crystals, our DFT code and VASP agreed within 0.05 eV on a centre and 1 point on a share nine times in ten, but another choice of orbitals often changes a share by 10 to 60% of itself, and typically moves a centre by 0.1 eV, or by 0.3 for an early metal's d and 0.7 for a metal's p."}, "notes": ["Our DFT code projects the states on free atoms' orbitals, made orthogonal by Löwdin's method, and our own script averages over energy, so counts and shares are approximate.", "A shell's centre is the mean energy of the middle 80% of its filled states, over all its element's atoms, and its marks are the means around their 10% and 90% points. Its count includes its share of the bonds, so a formally empty shell has one too.", "Energies are from the Fermi level, and states are counted down to −12 eV, or −17 for Lu 5d and Al 3p. A shell may have gaps between its marks, so its centre is a mean and needn't be a level. Weight in a distant band can pull a mark far out, and the centre too.", "Densities of states are of both spins, and are converged to about 5%, except beside narrow peaks and in dips. Those at the Fermi level are averaged over about 0.1 eV, so beside a steep edge they take in its tail.", "The rest of the states lies in shells that aren't named, such as most elements' outer s, or in no orbital, as between the atoms. Most metals' empty p shells aren't projected on, so their neighbours' counts and shares take in part of that weight.", "The d shell of Lu is wide enough to take in part of the neighbours' states, so its weight in the filled states and at the Fermi level can be too high.", "r²SCAN puts Lu's filled 4f levels too high, so their centre is too shallow.", "These states are calculated without spin–orbit coupling, which would split Lu 4f."], "caution": "The crystal's structure or ground state is in some doubt; see the notes after the results.", "structure": {"cell": {"a": 5.712, "b": 11.125, "c": 5.481}, "sites": [["Lu", "4d", 0.1032, 0.1691, 0.25], ["Lu", "4d", 0.3402, 0.4822, 0.25], ["Al", "4c", 0.5694, 0.25, 0], ["Al", "4d", 0.1571, 0.9038, 0.25]], "relaxed_in": "r²SCAN", "starting_structure": "a calculated one from the Materials Project"}, "values": {"filled_shells": {"Lu 5d": {"electrons_per_atom": 2.1, "centre_eV": -1.9, "lower_mark_eV": -5.2, "upper_mark_eV": -0.3}, "Lu 4f": {"electrons_per_atom": 14.0, "centre_eV": -4.96, "lower_mark_eV": -5.0, "upper_mark_eV": -4.9}, "Al 3p": {"electrons_per_atom": 2.3, "centre_eV": -2.62, "lower_mark_eV": -6.1, "upper_mark_eV": -0.7}}, "states_at_the_fermi_level_per_eV_per_atom": 0.71, "mean_states_per_eV_per_atom_in_ranges_from_the_fermi_level": {"−1.5 to 0 eV": 0.65, "−0.3 to 0 eV": 0.64, "0 to 0.3 eV": 0.61, "0 to 1.5 eV": 0.66}, "shares_at_the_fermi_level_percent": {"Lu 5d": 71, "Al 3p": 20, "the rest": 9}, "states_at_the_fermi_level_per_eV_per_atom_of_its_element": {"Lu 5d": 1.0, "Lu 4f": 0.003, "Al 3p": 0.28}}, "ground_state": {"method": "r²SCAN", "program": "our DFT code", "energy_above_hull_meV_per_atom": 0, "magnetic_order": "none"}, "notes_on_the_results": {"notes": ["Within 1.5 eV of the Fermi level the density of states, per eV and atom and averaged over about 0.1 eV, is highest (0.88) at +0.65 eV. Within 1.5 eV of the Fermi level it is lowest (0.42) at −0.50 eV.", "The remaining notes are on the crystal's structure and ground state.", "Only estimates put some other structures of this formula higher, so one may still be lower. They rest partly on stored DFT results in our DFT code's r²SCAN+rVV10, shifted by a fit to the scale of our DFT code's r²SCAN, and partly on a structure that a learned potential relaxed, and DFT didn't."]}, "run_times": {"this_property": ["Our DFT code, r²SCAN single point with density of states (16 atoms, 168 k-points, 864-point k-mesh for the density of states): 70 s on 16 vCPUs (AMD EPYC)."]}}